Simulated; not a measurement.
{"material": "amorphous Si₆₆Al₁₇B₁₇ oxynitride with 54% N", "family": "silicate glasses and oxynitrides", "design": {"base": "Si", "second": "Al", "second_percent": 17, "third": "B", "third_percent": 17, "fourth": null, "fourth_percent": 0, "nitrogen": 54}, "nominal_atomic_percent": {"Al": 6.96, "B": 6.96, "N": 31.88, "O": 27.15, "Si": 27.04}, "method": "One cell of this glass, which learned potentials quenched from the melt and DFT then relaxed. One cell's values scatter about the glass's. Springs kept the hot anions from pairing. So fast a quench leaves more disorder than a real glass has, and the composition may really crystallise or unmix. VASP then calculated the cells in r²SCAN+rVV10 at one k-point, without spin. A cell counts as relaxed if no force is over 0.15 eV/Å. A learned potential proposes how the ions follow a strain or a field, and directions in which it slides are pinned. That can leave one cell's modulus a fifth too high. The moduli are Voigt's averages, an upper bound. Neighbours are counted within 1.32 times the cation's usual distance to its three nearest anions, and their means are over the cations. The mean bond length averages each kind of bond's median. The formation energy is from the elements' crystals and molecules, whose runs had their own cutoff and k-meshes, with no correction. The electrons' responses are plain r²SCAN's. The spectrum is of independent electrons on a finer mesh, with the empty bands raised by HSE06's shift. Tauc's line is fitted where α is 30,000 to 200,000 per cm, and no gap is given where it ends well below the cells' lowest transitions. The index is at 633 nm, from ε∞ in a finite field, with that spectrum's dispersion.", "check_against_measurements": {"summary": "Against measurements on dense films and bulk glasses of oxides and oxynitrides, this method's mean error, and its root-mean-square error in a change, were: density 1% low and 5% (45 cases); Young's modulus 18% low and 21% (29 cases); index 1% high and 3% (34 cases); dielectric constant κ 3% low and 37% (76 cases); Tauc gap 13% low and 23% (31 cases, and 1 with no value). Over amorphous materials of all sorts, they were 1% high and 2% for 50 bond lengths, and 1% high and 13% for 53 coordination numbers. No formation energy or thermal conductivity was compared.", "properties": {"density": {"bar": "met", "least_change_taken_as_resolved": "12%"}, "Young's modulus": {"bar": "missed, with an error in a change of 21% (23% among films), against a bar of 11% and 64% for predicting no change", "least_change_taken_as_resolved": "26%"}, "refractive index": {"bar": "missed, with an error in a change of 4.1% among films, against a bar of 3.5% and 19% for predicting no change", "least_change_taken_as_resolved": "7%"}, "dielectric constant κ": {"bar": "missed, with an error in a change of 37% (45% among films), against a bar of 15% and 90% for predicting no change", "least_change_taken_as_resolved": "45%"}, "Tauc gap": {"bar": "missed, with an error in a change of 23%, against a bar of 9% and 39% for predicting no change", "least_change_taken_as_resolved": "26%"}, "mean bond length": {"bar": "missed, with an error in a change of 2.7% among films, against a bar of 2% and 22% for predicting no change", "least_change_taken_as_resolved": "4%"}, "mean coordination number": {"bar": "missed, with an error in a change of 13% (15% among films), against a bar of 10% and 69% for predicting no change", "least_change_taken_as_resolved": "17%"}}}, "caution": "Some of these results are doubtful; see the notes after them.", "atoms_in_the_cell": {"Al": 7, "B": 7, "N": 32, "O": 29, "Si": 28}, "density_g_per_cm3": 2.519, "youngs_modulus_gpa": 123.731, "mean_coordination": 3.81, "mean_bond_length_angstrom": 1.673, "formation_energy_ev_per_atom": -1.85, "bulk_modulus_gpa": 78.85, "shear_modulus_gpa": 49.953, "failures": [], "structure_from_the_learned_potential": {"cubic_cell_side_angstrom": 10.923, "positions_angstrom": {"Al": [[8.642, 2.447, 1.555], [0.048, 4.289, 2.185], [0.596, 7.755, 4.311], [10.631, 2.762, 5.721], [6.243, 4.139, 6.943], [10.057, 10.736, 4.898], [4.896, 2.975, 1.218]], "B": [[1.578, 8.483, 10.65], [0.472, 1.911, 0.472], [8.581, 8.777, 4.803], [6.703, 7.307, 5.786], [1.587, 10.873, 10.758], [3.75, 1.099, 10.308], [4.871, 10.077, 6.894]], "N": [[7.443, 7.916, 4.717], [0.787, 9.68, 10.605], [8.401, 2.22, 10.644], [5.787, 0.299, 6.964], [10.472, 2.94, 1.08], [2.639, 1.942, 3.257], [4.661, 9.758, 8.338], [9.89, 8.724, 5.556], [2.752, 8.322, 9.868], [9.482, 1.274, 5.703], [4.552, 4.596, 7.256], [4.382, 2.417, 5.551], [10.138, 6.173, 7.273], [2.182, 8.519, 4.781], [3.909, 1.559, 0.74], [5.645, 4.422, 0.487], [3.335, 5.542, 9.624], [2.748, 0.105, 9.956], [9.567, 3.47, 7.005], [4.87, 8.365, 3.293], [6.705, 0.025, 9.932], [4.175, 9.45, 5.838], [6.486, 10.36, 2.017], [9.755, 7.991, 0.221], [0.295, 3.368, 3.953], [3.477, 10.363, 2.74], [6.988, 2.643, 6.385], [1.347, 0.894, 0.962], [3.082, 4.291, 4.608], [1.372, 7.254, 0.483], [2.045, 4.846, 7.108], [0.736, 5.956, 4.828]], "O": [[7.798, 5.966, 0.502], [8.4, 1.177, 8.2], [7.796, 3.86, 2.092], [6.831, 7.519, 7.119], [6.424, 6.124, 2.655], [10.147, 8.836, 8.457], [4.223, 6.668, 0.662], [8.543, 9.992, 4.053], [6.369, 0.746, 4.396], [7.552, 5.103, 7.8], [5.731, 6.501, 5.22], [0.214, 2.034, 10.007], [10.202, 5.741, 1.66], [0.486, 0.382, 3.942], [10.913, 8.043, 2.735], [2.161, 9.592, 7.562], [9.686, 4.441, 9.48], [8.437, 1.169, 2.658], [3.453, 7.19, 7.228], [9.244, 10.568, 10.231], [8.272, 7.126, 9.198], [4.843, 9.487, 0.488], [1.045, 7.557, 6.873], [5.051, 3.077, 2.911], [4.628, 1.496, 9.304], [1.686, 4.905, 2.407], [1.391, 2.109, 5.788], [5.792, 6.316, 9.359], [7.153, 8.481, 0.16]], "Si": [[7.391, 0.15, 3.274], [3.08, 9.662, 8.908], [3.366, 5.694, 7.902], [3.872, 2.89, 3.978], [2.862, 6.843, 10.686], [4.85, 5.603, 10.5], [5.851, 1.515, 5.777], [10.177, 9.275, 10.074], [8.552, 2.06, 6.837], [3.378, 3.835, 6.225], [8.256, 7.357, 10.817], [6.428, 9.894, 0.319], [3.6, 9.256, 4.195], [10.817, 7.197, 1.363], [2.816, 0.882, 1.953], [7.017, 6.591, 8.406], [6.927, 5.062, 1.511], [10.342, 7.938, 7.135], [5.535, 0.265, 8.682], [4.889, 9.624, 2.124], [1.555, 4.714, 4.004], [8.218, 0.806, 9.751], [2.726, 8.499, 6.444], [1.222, 1.81, 4.173], [0.82, 5.894, 6.511], [6.063, 7.238, 3.742], [9.333, 4.821, 7.913], [9.854, 3.058, 10.319]]}}, "structure_relaxed_by_dft": {"cubic_cell_side_angstrom": 10.898, "positions_angstrom": {"Al": [[8.628, 2.447, 1.553], [0.03, 4.286, 2.197], [0.582, 7.75, 4.312], [10.609, 2.743, 5.7], [6.215, 4.091, 6.975], [10.036, 10.712, 4.861], [4.923, 2.946, 1.217]], "B": [[1.567, 8.464, 10.642], [0.477, 1.919, 0.462], [8.555, 8.744, 4.783], [6.668, 7.279, 5.764], [1.59, 10.859, 10.726], [3.754, 1.095, 10.27], [4.876, 10.029, 6.872]], "N": [[7.427, 7.873, 4.697], [0.786, 9.665, 10.61], [8.361, 2.24, 10.616], [5.798, 0.28, 6.934], [10.45, 2.952, 1.066], [2.644, 1.954, 3.237], [4.669, 9.714, 8.321], [9.859, 8.704, 5.546], [2.742, 8.294, 9.867], [9.465, 1.264, 5.687], [4.533, 4.577, 7.266], [4.376, 2.418, 5.544], [10.108, 6.177, 7.259], [2.162, 8.515, 4.779], [3.926, 1.547, 0.732], [5.652, 4.396, 0.468], [3.313, 5.522, 9.628], [2.755, 0.098, 9.933], [9.546, 3.473, 6.973], [4.846, 8.34, 3.276], [6.698, 0.014, 9.901], [4.17, 9.412, 5.821], [6.463, 10.321, 2.004], [9.732, 7.966, 0.222], [0.301, 3.37, 3.941], [3.464, 10.336, 2.728], [6.977, 2.632, 6.363], [1.347, 0.908, 0.95], [3.084, 4.294, 4.592], [1.36, 7.234, 0.514], [2.04, 4.827, 7.091], [0.742, 5.958, 4.821]], "O": [[7.799, 5.927, 0.475], [8.39, 1.181, 8.185], [7.782, 3.847, 2.11], [6.787, 7.503, 7.096], [6.426, 6.114, 2.63], [10.125, 8.846, 8.449], [4.214, 6.643, 0.695], [8.514, 9.969, 4.036], [6.347, 0.737, 4.37], [7.527, 5.089, 7.786], [5.684, 6.48, 5.193], [0.205, 2.039, 9.958], [10.146, 5.741, 1.708], [0.483, 0.388, 3.899], [10.852, 8.054, 2.751], [2.163, 9.577, 7.559], [9.663, 4.448, 9.452], [8.425, 1.155, 2.634], [3.444, 7.173, 7.241], [9.224, 10.566, 10.245], [8.252, 7.122, 9.156], [4.82, 9.462, 0.465], [1.045, 7.551, 6.867], [5.066, 3.07, 2.91], [4.628, 1.491, 9.251], [1.674, 4.905, 2.387], [1.389, 2.09, 5.77], [5.773, 6.308, 9.35], [7.121, 8.431, 0.161]], "Si": [[7.371, 0.142, 3.252], [3.091, 9.626, 8.901], [3.347, 5.673, 7.905], [3.874, 2.895, 3.964], [2.845, 6.823, 10.694], [4.834, 5.582, 10.487], [5.842, 1.503, 5.759], [10.153, 9.271, 10.074], [8.539, 2.051, 6.816], [3.375, 3.832, 6.21], [8.241, 7.328, 10.78], [6.414, 9.857, 0.307], [3.584, 9.236, 4.187], [10.776, 7.189, 1.386], [2.818, 0.885, 1.941], [6.986, 6.583, 8.382], [6.923, 5.043, 1.495], [10.314, 7.939, 7.131], [5.536, 0.25, 8.646], [4.862, 9.589, 2.102], [1.562, 4.723, 3.99], [8.195, 0.815, 9.735], [2.711, 8.475, 6.439], [1.229, 1.811, 4.148], [0.815, 5.884, 6.5], [6.036, 7.214, 3.722], [9.306, 4.821, 7.884], [9.822, 3.058, 10.283]]}}, "notes_on_the_results": {"known_limit": "Over the 6 cells of amorphous Si₆₆Al₁₇B₁₇ oxynitride with 54% N, 4 of the 42 B atoms have only two neighbours. The learned potential's fast quench often leaves such atoms, so boron's coordination here, and the properties that depend on it, needn't be a real glass's."}, "run_times": ["melt and quench on the learned potential PET-MAD-S 1.6 (with VASP's single points, to correct its pressure), 6 runs (100 to 103 atoms): 5,134 to 7,216 s each on 4 vCPUs (AMD EPYC, Intel Xeon).", "r²SCAN+rVV10 relaxation in VASP, 6 runs (100 to 103 atoms): 331 to 563 s each on 16 vCPUs (AMD EPYC).", "r²SCAN response to a field in VASP, 4 runs (100 atoms): 683 to 970 s each on 16 vCPUs (AMD EPYC).", "r²SCAN+rVV10 force constants in VASP, 4 runs (100 atoms): 319 to 556 s each on 16 vCPUs (AMD EPYC, Intel Xeon).", "r²SCAN+rVV10 elastic constants in VASP, 6 runs (100 to 103 atoms): 364 to 591 s each on 16 vCPUs (AMD EPYC, Intel Xeon).", "HSE06 levels in VASP, 4 runs (100 atoms): 80 to 156 s each on 16 vCPUs (AMD EPYC, Intel Xeon).", "r²SCAN optical spectrum in VASP, 4 runs (100 atoms): 317 to 513 s each on 16 vCPUs (AMD EPYC, Intel Xeon)."]}